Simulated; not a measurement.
{"formula": "Y2FeIr4Ge3", "space_group": "P-4m2", "property": "pair of antisites", "of": {"defect": "Fe and Ge on each other's sites", "charge": 0}, "method": {"name": "r²SCAN supercell, relaxed in a fixed cell", "program": "dft", "known_error": "It wasn't checked against measurement; in our tests larger cells changed it by up to 0.52 eV, and may change it by more where the two atoms aren't neighbours or leave their sites."}, "notes": ["Two nearby atoms of unlike elements, from among Fe, Ge, Ir and Y, were exchanged in an antiferromagnetic supercell of 80 atoms that repeats every 11.0 Å, and all atoms were relaxed in the fixed cell.", "An element's sites are numbered in the order in which the structure lists them.", "The values leave out spin–orbit coupling.", "The remaining notes are on the crystal's structure and ground state.", "r²SCAN puts the magnetic metals Cr, Fe and Co too low in energy beside many of their compounds, so one that has been made can seem unstable, most of all where that element is among its competing phases.", "r²SCAN can give a metal moments that are too large, or that the real one lacks, and can choose the wrong order."], "structure": {"cell": {"a": 4.135, "c": 10.228}, "sites": [["Y", "2g", 0, 0.5, 0.2513], ["Fe", "1a", 0, 0, 0], ["Ir", "1c", 0.5, 0.5, 0.5], ["Ir", "1d", 0, 0, 0.5], ["Ir", "2g", 0, 0.5, 0.8684], ["Ge", "1b", 0.5, 0.5, 0], ["Ge", "2g", 0, 0.5, 0.6328]], "relaxed_in": "r²SCAN", "starting_structure": "a calculated one from the Alexandria database"}, "values": {"energy_to_exchange_two_nearby_atoms_eV": 0.6}, "ground_state": {"method": "r²SCAN", "program": "dft", "energy_above_hull_meV_per_atom": 48, "magnetic_order": "antiferromagnetic"}, "notes_on_the_results": {"notes": ["The cheapest pair that stays exchanged is Fe–Ge1 (2.92 Å), whose exchange takes 0.60 eV.", "The mean distance to the atoms that were nearest to each site goes from 2.47 to 2.49 Å with Ge on Fe's site (4 Ir) and from 2.47 to 2.44 Å with Fe on Ge1's site (4 Ir).", "The exchanged atoms' moments: Fe +3.1 μB, against −3.0 on its own site. Each is counted in a sphere whose size follows the atom's shortest bond, so part of a change can come from that. It has a net moment of 6.30 μB.", "A learned potential (PET-OMat) gave DFT its first guesses, and found no other low minimum by pushing the atoms around this pair, leaving aside any in which it goes back. Also relaxed: Fe–Ge2 (4.29 Å), 0.63 eV higher; Fe–Ir3 (2.47 Å), 0.97 eV higher; Fe–Ir1 (5.89 Å), 1.12 eV higher; Fe–Ir2 (5.11 Å), 1.12 eV higher; Ir1–Y (5.28 Å) from its first guess, 4.82 eV higher; Ir1–Y (5.28 Å) from a pushed guess, 4.84 eV higher. Part of that comparison is only on the relaxation's coarser k-points. Ir2–Y (3.28 Å), Ir3–Y (3.17 Å) and Ir1–Y (3.28 Å) don't count, since on relaxing one of the two atoms goes back to its own site. Further pairs were relaxed only with that potential, which puts Ge1–Ir3 (2.47 Å), Ge2–Ir3 (2.41 Å), Ge2–Ir2 (2.47 Å) and 8 more higher, though it can misrank them."]}, "run_times": {"this_property": ["The learned potential PET-OMat, relaxations of a supercell with an antisite pair, 2 runs (80 atoms): 84 s (3 defect positions) and 98 s (17 defect positions) on 16 vCPUs (AMD EPYC).", "r²SCAN relaxation in a fixed cell, 14 runs (80 atoms, 12 k-points, spin-polarised): from 3.7 min (5 steps) to 32 min (23 steps) on 16 vCPUs (Intel Xeon), summing to 2.7 h.", "r²SCAN single point, 22 runs (spin-polarised): from 2.2 min to 10 min (both of those: 80 atoms, 12 k-points) on 16 vCPUs (Intel Xeon), summing to 89 min.", "r²SCAN single point (20 atoms, 48 k-points, spin-polarised): 1.8 min on 4 vCPUs (Intel Xeon).", "r²SCAN single point, 3 runs (80 atoms, 120 k-points, spin-polarised): 14 to 20 min each on 32 vCPUs (Intel Xeon), summing to 50 min.", "Together these used 95 vCPU-hours.", "Its runs, timed or not, include those on the perfect crystal."]}}